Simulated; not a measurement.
{"formula": "Sr4Nb3VO12", "space_group": "Im-3m", "property": "core-level shift in X-ray photoemission", "of": {"line": "O 1s", "reference": "IrO₂, in space group 136"}, "method": {"name": "r²SCAN without a U or spin–orbit coupling, with a core electron lifted to the Fermi level on one atom in a supercell of 40 atoms, and the valence electrons relaxed (ΔSCF). Our own script subtracts the reference crystal's result", "program": "VASP 6.6.1", "known_error": "Our only tests on magnets were ten lines of Fe, Co, Ni, NiO, Co₃Sn₂S₂, CuBi₂O₄ and VN (to which r²SCAN gives moments), of which divalent Cu's lay 1.5 eV below the measured one, and the others from 0.7 below to 0.4 above, while in ionic oxides without moments most lines were about 1 eV too high."}, "notes": ["The spins were started in the crystal's antiferromagnetic order, but without its U. The reference, IrO₂, is calculated with no moments allowed, so any shift includes what the moments themselves do.", "The sites of O are numbered as the structure lists them, and a value without a site is the mean over its atoms.", "A positive shift is a higher binding energy than the reference's. The initial-state part is from the level's depth in the ground state, and the screening part is positive where the hole is screened less well than in the reference. Satellites, vibrations and surfaces are left out.", "The level's depth is from the crystal's own cell, and the screening part from two runs of the supercell with the same settings, with the hole and without. There the hole's atom is a species of its own, and the others may have softer PAW files.", "The reference was calculated at its measured structure.", "The remaining notes are on the crystal's structure and ground state.", "r²SCAN+U can choose the wrong magnetic order, or give one to a crystal that really has none."], "caution": "Some of these results are doubtful; see the notes after them.", "values": {"binding_energy_from_the_fermi_level_eV": 530.72, "binding_energy_shift_eV": 0.72, "initial_state_part_eV": 0.07, "screening_part_eV": 0.65, "binding_energy_from_the_fermi_level_by_site_eV": {"O1": 531.0, "O2": 530.44}, "binding_energy_shift_by_site_eV": {"O1": 1.0, "O2": 0.44}, "initial_state_part_by_site_eV": {"O1": 0.32, "O2": -0.18}, "screening_part_by_site_eV": {"O1": 0.68, "O2": 0.62}, "counted_from": "the Fermi level", "reference_counted_from": "the Fermi level"}, "structure": {"cell": {"a": 8.025}, "sites": [["Sr", "8c", 0.25, 0.25, 0.25], ["Nb", "6b", 0, 0.5, 0.5], ["V", "2a", 0, 0, 0], ["O", "12d", 0.25, 0, 0.5], ["O", "12e", 0.2548, 0, 0]], "relaxed_in": "r²SCAN+U (U = 1 eV on V)", "starting_structure": "a calculated one from the Alexandria database"}, "ground_state": {"method": "r²SCAN+U", "program": "our DFT code", "energy_above_hull_meV_per_atom": 0, "magnetic_order": "antiferromagnetic", "kind_of_order_is_decided_in_this_method": false}, "notes_on_the_results": {"notes": ["A magnetic oxide or halide that has no gap here may be a false metal, whose orbitals can rearrange throughout the supercell once the hole lowers the symmetry, and so make the hole too cheap. A cell of 80 atoms gives the same cost within 0.1 eV, which shows no sign of such a rearrangement. It doesn't tell whether the real crystal has a gap.", "The remaining notes are on the crystal's structure and ground state.", "The magnetic order is undecided, since the lowest states are too close to rank with confidence.", "The V ions lie on a symmetry axis and, by a rough count from the net moment, may have their d level partly filled. Uniform strains that split it led to no clearly lower state, but no run started from a Jahn–Teller distortion that alternates from ion to ion. So r²SCAN+U could have missed a gap that needs such a distortion, or an order of the orbitals or charges.", "The crystal comes out as a metal with its U, which suits insulators: a U favours moments, and an order of charges or orbitals that would open a gap can be missed."]}, "run_times": {"this_property": ["VASP, r²SCAN ground state with its core levels, 2 runs: 61 s (6 atoms, 1,408 k-points) and 24 min (40 atoms, 256 k-points, spin-polarised) on 16 vCPUs.", "VASP, r²SCAN ΔSCF core-level binding energy from a ground state and a core-hole run, 5 runs: from 8.1 min (40 atoms, 54 k-points, spin-polarised) to 34 min (80 atoms, 3×3×3 k-mesh, spin-polarised) on 16 vCPUs, summing to 96 min.", "Together these used 32 vCPU-hours.", "Its runs, timed or not, include those on its reference."]}}